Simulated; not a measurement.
{"material": "amorphous SiO₂/largely crystalline HfO₂ with an oxide layer of 75% Sr and 25% Ca", "family": "dipole layers between amorphous silica and largely crystalline hafnia", "design": {"dopant": "Sr", "codopant": "Ca", "share": 25}, "added_cations_1e14_per_cm2": {"Ca": 1.81, "Sr": 5.44}, "method": "Learned potentials made this structure. NEP89 quenched the two films, and PET-MAD relaxed them, and then, with every mass set to 25 u, melted the middle of the stack at 5000 K, held it at 3200 K for 4.5 ps, cooled it to 1400 K in 9 ps and then to 100 K, and relaxed it. r²SCAN at 500 eV (PAW, Γ point, dipole correction) then relaxed it for up to 12 steps, towards 0.12 eV/Å. Atoms tagged 0 stayed where the potentials put them, and those tagged 2 moved as one body. The undoped stacks' and crystalline oxides' values were calculated beforehand in the DFT code, with the same PAW files. A threshold shift is the vacuum step of a blank, which is the same stack with a layer of HfO₂, less this stack's.", "check_against_measurements": "This method missed its check: for six elements, differences between mean shifts were 0.32 V off, where 0.25 was allowed and predicting no change gives 0.44. That supports a large change's direction, and not its size. The other quantities are unchecked. No measured shift was compared for Ca. Measured with Sr alone, in other stacks: the most negative of five caps of unknown dose (Kirsch et al., Applied Physics Letters, 2008), whose shifts were 0.25 to 0.6 V in size (Sivasubramani et al., VLSI Symposium 2007).", "limits": "There is no silicon channel, gate metal or fixed charge, and the layer was put at the interface by hand. The potentials have no explicit long-range electrostatics. PET-MAD's energies favour large dipoles more than r²SCAN's do, so it probably exaggerates differences between layers. The slab's free faces can set its gap. The melt's height is fixed by an assumed volume for each oxide, which the added thickness mostly repeats.", "note": "This is one small glass. Its step scatters from glass to glass by 0.6 to 1.2 V, depending on the layer, so only the mean of many is a prediction. A state's shares are as the DFT code divides it among the atoms, and another division would give other shares.", "zero_of_the_shifts": "The blank only adds HfO₂ to HfO₂, which should shift nothing, yet its vacuum step lies 0.26 ± 0.05 V from that of the stack with no layer, for an unknown cause. So the zero of these shifts is unsure by about that much, and those from the blank were mostly more negative than the measured ones.", "threshold_shift_of_all_cells_V": {"mean": -1.085, "standard_error": 0.088, "cells": 127, "mean_from_the_stack_with_no_layer": -0.816}, "r2SCAN": {"vacuum_step_hafnia_less_silica_eV": 0.386, "slab_gap_eV": 3.891, "highest_filled_state_shares": {"O": 0.95, "Si": 0.0, "Hf": 0.05, "Sr": 0.0, "Ca": 0.0}, "lowest_empty_state_shares": {"O": 0.7, "Si": 0.24, "Hf": 0.01, "Sr": 0.04, "Ca": 0.01}, "threshold_shift_V": -1.354, "largest_force_left_eV_per_angstrom": 0.098, "dopants": {"Ca": {"effective_coordination_number": 5.26, "oxygen_bond_angstrom": 2.406, "share_of_its_oxygens_on_Si": 0.75, "share_of_its_oxygens_on_Hf": 0.42}, "Sr": {"effective_coordination_number": 5.44, "oxygen_bond_angstrom": 2.582, "share_of_its_oxygens_on_Si": 0.6, "share_of_its_oxygens_on_Hf": 0.57}}, "Si_O_Si_bridges": 42, "oxygens_on_one_Si": 13, "O_O_bonds": 0}, "structure_from_the_learned_potentials": {"cell_angstrom": [10.5, 10.5, 29.0], "elements": "O O O Si O O Si O O Si Si Si O O Si Si O Si O Si O Si Si Si O O Si O Si O O O Si Si O O Si O O Si O O Si O O O O O O O O O O Si O Si Si O O Si O O O O O O O O Si O O O O Hf Hf O O O O O O O O Hf Hf O O Hf O O O Hf O O O O Hf Hf O O O O Hf O Hf O O O Hf O Hf Hf O O O O O Hf Hf Hf O O O Hf Hf O O Hf O Hf O O O Hf O Hf O O O O Hf O Hf O Sr O O O Sr Sr O O Ca Sr Sr Sr O Ca O O", "tags": "0110111100111100010000100000110111010111101111010000110011100111100010102121122122212112121111111122221112222122121112211221221112222211211222111111111111111111", "positions_angstrom": [[9.99, 1.163, 5.325], [6.767, 1.262, 10.91], [1.029, 8.562, 15.667], [6.334, 0.602, 7.115], [10.276, 8.473, 9.349], [8.854, 2.297, 12.09], [9.302, 3.463, 11.074], [0.992, 10.057, 11.076], [8.33, 4.993, 7.817], [7.31, 4.896, 9.082], [0.275, 1.69, 9.165], [4.508, 8.603, 9.848], [8.142, 9.422, 10.46], [10.497, 2.985, 10.101], [10.016, 8.405, 7.706], [2.273, 7.023, 6.935], [2.165, 5.665, 6.037], [9.081, 9.76, 13.482], [5.89, 4.426, 8.401], [10.462, 2.546, 6.114], [2.137, 4.033, 8.106], [7.879, 7.685, 5.892], [5.199, 5.866, 10.767], [8.198, 4.75, 6.201], [9.816, 9.944, 7.205], [5.176, 10.099, 6.563], [4.969, 8.501, 6.785], [7.59, 0.715, 6.096], [7.42, 1.589, 12.408], [4.011, 4.027, 14.231], [8.616, 7.689, 7.329], [6.445, 2.508, 13.248], [1.204, 4.447, 11.901], [9.808, 9.626, 10.512], [2.608, 6.528, 8.46], [8.038, 3.988, 10.206], [9.007, 10.452, 5.88], [1.55, 5.251, 10.483], [4.028, 4.871, 10.034], [6.918, 10.35, 10.087], [3.284, 0.812, 11.487], [3.49, 7.952, 6.34], [2.744, 5.076, 14.321], [9.722, 8.995, 12.156], [9.73, 0.597, 9.722], [2.562, 9.09, 13.414], [8.546, 9.016, 5.128], [1.875, 3.06, 12.216], [6.987, 0.029, 8.48], [0.841, 7.789, 6.984], [8.214, 6.169, 5.358], [1.482, 3.083, 5.753], [4.372, 7.302, 10.829], [2.3, 9.271, 14.996], [6.249, 7.796, 6.047], [5.566, 3.624, 7.002], [2.601, 5.115, 9.257], [10.069, 4.592, 11.973], [1.819, 1.169, 9.231], [2.477, 4.132, 6.521], [10.492, 2.224, 7.697], [7.678, 0.096, 13.057], [5.574, 9.556, 10.578], [3.046, 9.289, 9.768], [6.599, 6.122, 9.919], [5.664, 2.043, 7.315], [4.088, 3.887, 6.374], [4.992, 8.235, 8.374], [2.359, 0.154, 10.39], [6.736, 4.058, 5.954], [1.862, 5.517, 12.985], [9.41, 3.754, 5.771], [3.557, 0.414, 21.858], [8.809, 0.36, 19.782], [2.144, 5.67, 22.343], [4.914, 4.948, 16.767], [4.494, 8.484, 18.314], [8.765, 2.172, 23.823], [8.767, 9.168, 23.824], [4.638, 5.83, 19.635], [1.029, 0.421, 22.058], [6.28, 3.922, 22.058], [0.707, 9.171, 23.87], [7.661, 7.406, 15.888], [10.061, 0.42, 23.45], [1.86, 4.261, 15.42], [10.21, 6.217, 18.819], [2.145, 9.17, 22.344], [8.518, 8.745, 14.617], [8.766, 5.672, 23.825], [2.736, 6.761, 17.73], [6.294, 5.205, 18.653], [5.177, 3.394, 19.191], [8.475, 8.256, 17.694], [8.488, 5.776, 15.536], [5.306, 0.324, 18.663], [3.22, 7.337, 19.584], [6.452, 2.027, 18.442], [8.808, 7.415, 21.866], [3.515, 9.168, 23.816], [8.809, 0.416, 21.867], [0.706, 2.171, 23.871], [1.536, 0.397, 19.666], [6.062, 9.528, 16.337], [4.395, 7.035, 16.572], [6.281, 0.423, 22.058], [3.555, 3.918, 21.86], [1.027, 3.92, 22.055], [4.808, 7.42, 23.445], [2.18, 5.639, 20.255], [7.397, 9.172, 22.351], [2.143, 2.172, 22.343], [7.528, 9.137, 20.122], [5.954, 2.171, 23.871], [7.656, 5.878, 19.998], [3.175, 6.464, 14.976], [7.547, 2.003, 20.171], [4.808, 0.42, 23.444], [10.061, 3.92, 23.449], [3.608, 3.509, 16.396], [2.324, 2.195, 20.256], [1.03, 7.42, 22.057], [6.282, 7.422, 22.06], [3.326, 4.01, 19.75], [4.808, 3.92, 23.444], [5.955, 5.67, 23.872], [10.129, 0.282, 14.124], [6.495, 9.15, 18.233], [7.472, 3.701, 17.938], [7.395, 2.172, 22.35], [3.513, 2.169, 23.814], [3.515, 5.672, 23.815], [0.708, 5.669, 23.87], [10.06, 7.42, 23.449], [2.51, 3.68, 17.983], [9.115, 7.555, 19.588], [3.557, 7.416, 21.858], [4.757, 1.884, 16.658], [10.223, 9.37, 19.593], [8.806, 3.919, 21.867], [7.396, 5.671, 22.352], [5.955, 9.173, 23.871], [4.051, 10.495, 17.04], [10.352, 1.474, 19.208], [5.412, 9.166, 13.858], [2.519, 0.403, 15.282], [2.287, 0.184, 17.918], [5.915, 7.043, 14.923], [1.566, 7.744, 11.791], [4.404, 2.91, 11.921], [5.51, 5.207, 12.158], [7.851, 0.45, 18.006], [1.586, 0.964, 13.18], [0.666, 6.242, 16.557], [9.569, 3.951, 19.513], [10.056, 10.201, 16.554], [6.336, 6.965, 17.576], [6.316, 4.782, 14.27], [2.303, 9.078, 20.241], [3.717, 8.84, 15.762]]}, "structure_after_r2SCAN": {"cell_angstrom": [10.5, 10.5, 29.0], "elements": "O O O Si O O Si O O Si Si Si O O Si Si O Si O Si O Si Si Si O O Si O Si O O O Si Si O O Si O O Si O O Si O O O O O O O O O O Si O Si Si O O Si O O O O O O O O Si O O O O Hf Hf O O O O O O O O Hf Hf O O Hf O O O Hf O O O O Hf Hf O O O O Hf O Hf O O O Hf O Hf Hf O O O O O Hf Hf Hf O O O Hf Hf O O Hf O Hf O O O Hf O Hf O O O O Hf O Hf O Sr O O O Sr Sr O O Ca Sr Sr Sr O Ca O O", "tags": "0110111100111100010000100000110111010111101111010000110011100111100010102121122122212112121111111122221112222122121112211221221112222211211222111111111111111111", "positions_angstrom": [[9.99, 1.163, 5.325], [6.783, 1.251, 10.878], [1.018, 8.414, 15.483], [6.334, 0.602, 7.115], [10.275, 8.452, 9.335], [8.839, 2.289, 12.092], [9.271, 3.454, 11.074], [0.978, 10.019, 11.057], [8.33, 4.993, 7.817], [7.31, 4.896, 9.082], [0.26, 1.681, 9.169], [4.496, 8.6, 9.846], [8.137, 9.388, 10.419], [10.447, 2.983, 10.078], [10.016, 8.405, 7.706], [2.273, 7.023, 6.935], [2.165, 5.665, 6.037], [9.054, 9.702, 13.447], [5.89, 4.426, 8.401], [10.462, 2.546, 6.114], [2.137, 4.033, 8.106], [7.879, 7.685, 5.892], [5.199, 5.859, 10.743], [8.198, 4.75, 6.201], [9.816, 9.944, 7.205], [5.176, 10.099, 6.563], [4.969, 8.501, 6.785], [7.59, 0.715, 6.096], [7.41, 1.56, 12.39], [3.998, 3.891, 14.111], [8.616, 7.689, 7.329], [6.413, 2.459, 13.216], [1.178, 4.401, 11.853], [9.803, 9.604, 10.498], [2.608, 6.528, 8.46], [8.004, 3.98, 10.212], [9.007, 10.452, 5.88], [1.518, 5.235, 10.448], [4.02, 4.877, 10.006], [6.919, 10.332, 10.08], [3.273, 0.762, 11.498], [3.49, 7.952, 6.34], [2.728, 4.922, 14.248], [9.704, 8.96, 12.114], [9.72, 0.58, 9.714], [2.647, 8.962, 13.303], [8.546, 9.016, 5.128], [1.833, 2.999, 12.122], [6.987, 0.029, 8.48], [0.841, 7.789, 6.984], [8.214, 6.169, 5.358], [1.482, 3.083, 5.753], [4.377, 7.295, 10.817], [2.319, 9.127, 14.876], [6.249, 7.796, 6.047], [5.566, 3.624, 7.002], [2.593, 5.116, 9.25], [10.048, 4.591, 11.946], [1.802, 1.165, 9.25], [2.477, 4.132, 6.521], [10.492, 2.224, 7.697], [7.676, 0.062, 13.007], [5.565, 9.557, 10.565], [3.041, 9.287, 9.733], [6.597, 6.137, 9.889], [5.664, 2.043, 7.315], [4.088, 3.887, 6.374], [4.992, 8.235, 8.374], [2.344, 0.126, 10.396], [6.736, 4.058, 5.954], [1.854, 5.442, 12.937], [9.41, 3.754, 5.771], [3.579, 0.194, 21.733], [8.811, 0.156, 19.668], [2.166, 5.45, 22.218], [4.954, 4.765, 16.628], [4.494, 8.298, 18.213], [8.787, 1.952, 23.698], [8.789, 8.948, 23.699], [4.646, 5.625, 19.473], [1.051, 0.201, 21.933], [6.302, 3.702, 21.933], [0.73, 8.952, 23.745], [7.663, 7.263, 15.78], [10.083, 0.2, 23.325], [1.838, 4.059, 15.3], [10.217, 6.017, 18.685], [2.168, 8.95, 22.218], [8.463, 8.626, 14.489], [8.788, 5.452, 23.7], [2.725, 6.575, 17.62], [6.314, 5.008, 18.521], [5.214, 3.196, 19.079], [8.501, 8.063, 17.57], [8.462, 5.636, 15.362], [5.313, 0.132, 18.572], [3.223, 7.126, 19.475], [6.472, 1.834, 18.308], [8.831, 7.195, 21.741], [3.537, 8.948, 23.691], [8.831, 0.196, 21.742], [0.729, 1.952, 23.746], [1.531, 0.179, 19.566], [6.05, 9.359, 16.241], [4.391, 6.866, 16.497], [6.303, 0.203, 21.933], [3.578, 3.698, 21.735], [1.05, 3.7, 21.93], [4.831, 7.2, 23.32], [2.198, 5.415, 20.127], [7.419, 8.952, 22.226], [2.166, 1.952, 22.218], [7.547, 8.927, 19.996], [5.977, 1.951, 23.746], [7.68, 5.669, 19.861], [3.154, 6.291, 14.935], [7.569, 1.803, 20.037], [4.83, 0.2, 23.318], [10.083, 3.7, 23.324], [3.64, 3.325, 16.272], [2.322, 1.984, 20.121], [1.052, 7.2, 21.932], [6.304, 7.202, 21.935], [3.352, 3.793, 19.636], [4.831, 3.7, 23.319], [5.978, 5.45, 23.747], [10.103, 0.206, 14.11], [6.509, 8.96, 18.131], [7.487, 3.501, 17.781], [7.418, 1.952, 22.225], [3.536, 1.949, 23.688], [3.538, 5.452, 23.69], [0.731, 5.45, 23.745], [10.083, 7.2, 23.324], [2.563, 3.483, 17.852], [9.132, 7.348, 19.477], [3.58, 7.196, 21.733], [4.771, 1.696, 16.556], [10.232, 9.164, 19.492], [8.828, 3.699, 21.742], [7.418, 5.451, 22.227], [5.977, 8.953, 23.746], [4.06, 10.308, 16.976], [10.351, 1.243, 19.03], [5.413, 9.019, 13.794], [2.501, 0.255, 15.182], [2.265, -0.036, 17.807], [5.902, 6.906, 14.838], [1.484, 7.674, 11.779], [4.401, 2.868, 11.854], [5.521, 5.165, 12.108], [7.852, 0.245, 17.889], [1.556, 0.936, 13.188], [0.67, 6.084, 16.431], [9.589, 3.741, 19.394], [10.162, 10.098, 16.539], [6.355, 6.787, 17.466], [6.328, 4.677, 14.233], [2.308, 8.861, 20.116], [3.7, 8.681, 15.682]]}, "run_times": ["melt and quench of 2 cells with the learned potential PET-MAD, 64 runs (160 atoms): 2,532 to 5,174 s each on 4 vCPUs (AMD EPYC, Intel Xeon).", "r²SCAN relaxation, 127 runs (160 atoms): 103 to 1,049 s each on 16 vCPUs (AMD EPYC, Intel Xeon).", "HSE06 single point, 4 runs (160 atoms): 415 to 643 s each on 16 vCPUs (AMD EPYC)."]}